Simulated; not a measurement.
{"material": "A free film of polar orthorhombic (Pca2₁) ZrO2 with (101) faces, 8 layers of cations thick, at its crystal's own lattice, with 1 × (H2O taken up) on each face of the cell, with 1 × (H⁺ taken off on the polarisation's positive face and H⁺ added on its negative one) in the cell", "series": ["A free film of polar orthorhombic (Pca2₁) ZrO2 with (101) faces, 8 layers of cations thick, at its crystal's own lattice, with n × (H2O taken up) on each face of the cell, with 1 × (H⁺ taken off on the polarisation's positive face and H⁺ added on its negative one) in the cell. What changes is the number n.", "A free film of polar orthorhombic (Pca2₁) ZrO2 with (101) faces, 8 layers of cations thick, at its crystal's own lattice, with 1 × (H2O taken up) on each face of the cell. What changes is what cancels the polarisation's bound charge.", "A free film of a compound in the phase polar orthorhombic (Pca2₁) with (101) faces, 8 layers of cations thick, at its crystal's own lattice, with 1 × (H2O taken up) on each face of the cell, with 1 × (H⁺ taken off on the polarisation's positive face and H⁺ added on its negative one) in the cell. What changes is the compound."], "method": "Plane-wave PAW DFT in VASP 6.6.1, with static nuclei and a 600 eV cutoff, on a neutral periodic film of Zr16O34H4 with 14 Å of vacuum and a dipole correction. It was cut from the crystal's r²SCAN+rVV10 structure (indexed on a cell of 5.273, 5.062 and 5.085 Å at 90.0°, 90.0° and 90.0°), with a face of 5.062 × 7.325 Å at 90.0°. Energies are on a 2×1 k-mesh that is shifted off Γ. Levels are on a 2×2 one with Γ, which can miss a band's edge, and so are HSE06's energies, as differences from r²SCAN+rVV10's. One-shot HSE06 is HSE06's energy and levels on r²SCAN+rVV10's orbitals, without self-consistency. There is no vibrational energy, substrate or electrode. The learned potential PET-MAD, with an electrostatic term of ours, relaxed 962 arrangements of a face on 1 cut of the crystal, with the inside held, and then 48 whole films. With its steps, r²SCAN+rVV10 relaxed 3 structures, and this is the lowest that keeps the phase. The others ended +0.06 and +0.12 eV from it. No larger cell was searched, and no other phase unless the film fell into it. Every atom was free, with no symmetry. The other functionals' values are single points on that structure and on its crystal's. By our own marks, a film keeps its phase if at most a twentieth of its middle layers' bonds break, as few are new, and as vectors they lie within 0.35 Å of the crystal's on average. A bond that moves by over 1.2 Å counts as broken.", "known_errors": ["We have no measured energy for this sort of ending.", "The crystals' ionisation energies in HSE06, one-shot or self-consistent, against 9 from photoemission on oxides and GaN: 7% off on average (our mark is 10%), and 3 are too large in size; the changes between them are 71% off (mark 50%), and 24 of 27 go the right way. This missed our marks.", "A search with twice the effort, from another seed, found a lower form, by over 0.02 J/m², in 3 of 34 films with an ending or moved ions that keep their phase. The largest gain was 0.09 J/m², or 8% of their mean surface energy.", "The records give the forms so found, but a film with no such start may have missed as much.", "With hydrogen on the faces, the levels depend on which of several nearly tied arrangements is lowest. In 33 of our first 94 watered films with several forms, those within 0.1 eV of each other differed by over 0.5 eV in the vacuum's step, and by up to 1.9 eV, or 30% of an ionisation energy.", "In PBEsol, Quantum ESPRESSO's energies for each area differ from VASP's by 1.1% on average, in 82 of our bare films.", "On average over the 319 of our bare ZrO2 films that had both, one-shot HSE06 differs from self-consistent HSE06 by 0.2% in the energy for each area, +0.05 eV (+0.6%) in the ionisation energy and +0.12 eV (+2.4%) in the gap."], "doubts": ["Some of these results are doubtful; see the notes after them."], "thickness_at_the_crystal's_density_nm": 1.46, "r²SCAN+rVV10_phase": "Of the 81 bonds that its middle has as cut, it has broken 0, and it has made 0 new. As vectors they lie 0.11 Å from the crystal's. The coordination there is 6.8. So it keeps its phase.", "energies": {"about": "The film's energy over that of its crystal and the gases, for the area of its two faces, so it's their mean. The cell takes up 2 H2O, as free molecules at 0 K.", "surface_energy_J_per_m2": {"r²SCAN+rVV10": 1.017, "r²SCAN": 0.849, "PBEsol": 0.806, "LDA": 0.888, "one-shot HSE06": 0.83, "spread_as_percent_of_the_main_value": 21}, "the_compound's_usual_phase": "monoclinic (P2₁/c)", "the_film's_energy_over_that_phase's_crystal_and_the_gases_meV_per_cation": {"r²SCAN+rVV10": 329.1, "r²SCAN": 295.6, "PBEsol": 285.5, "LDA": 297.1, "one-shot HSE06": 302.6}, "its_own_crystal's_part_of_that_meV_per_cation": {"r²SCAN+rVV10": 34.8, "r²SCAN": 50.0, "PBEsol": 52.3, "LDA": 40.1, "one-shot HSE06": 62.4}, "coverage": "2.70 × (H2O taken up) per nm²", "energy_of_the_change_from_the_bare_film_eV": {"for": "the whole cell", "r²SCAN+rVV10": -5.211, "r²SCAN": -4.87, "PBEsol": -4.526, "LDA": -5.251, "one-shot HSE06": -4.396, "methods_agree_on_the_sign": "yes"}}, "r²SCAN+rVV10_stress": {"about": "The film's stress beyond its crystal's, as the mean of its two faces. It's positive where a face would shrink, and x is along the cell's first axis.", "surface_stress_N_per_m": {"xx": 0.65, "yy": 4.61, "xy": -0.68}}, "r²SCAN+rVV10_polarisation": {"the_crystal's_bound_charge_by_formal_charges": "0.91 e on each face of the cell (39 μC/cm²), positive on the bottom", "opposite_charge_of_the_moved_ions_e": 1, "cations'_mean_shift_against_the_anions_along_x_y_and_the_normal_A": {"in_the_crystal": [0.0, -0.201, -0.208], "in_the_film's_middle": [0.009, -0.227, -0.234]}, "about_that_shift": "The film's is the crystal's, plus the mean change in each middle cation's offset from the centre of the 8 anions that are its nearest in the unstrained crystal.", "that_shift_in_the_middle_along_the_crystal's_as_percent_of_it": 113}, "levels_eV": {"the_top's_vacuum_over_the_bottom's": {"r²SCAN+rVV10": 0.43, "r²SCAN": 0.44, "PBEsol": 0.39, "LDA": 0.37}, "about_the_edges": "Against the vacuum beside each face. The film's own edges are its last filled and first empty levels, wherever in the film they lie. The crystal's edges are those of the bulk, placed by the mean potential at the middle layers' cations, so they leave out surface states and confinement.", "the_film's_own_edges": {"r²SCAN+rVV10": {"top": {"ionisation_energy": 6.67, "electron_affinity": 2.47}, "bottom": {"ionisation_energy": 6.24, "electron_affinity": 2.04}, "gap": 4.2}, "one-shot HSE06": {"top": {"ionisation_energy": 7.41, "electron_affinity": 2.03}, "bottom": {"ionisation_energy": 6.98, "electron_affinity": 1.6}, "gap": 5.38}}, "the_crystal's_edges": {"r²SCAN+rVV10": {"top": {"ionisation_energy": 6.67, "electron_affinity": 2.28}, "bottom": {"ionisation_energy": 6.23, "electron_affinity": 1.85}, "gap": 4.38}, "one-shot HSE06": {"top": {"ionisation_energy": 7.41, "electron_affinity": 1.81}, "bottom": {"ionisation_energy": 6.98, "electron_affinity": 1.37}, "gap": 5.6}}, "change_in_the_crystal's_ionisation_energy_from_the_bare_film_as_the_faces'_mean": {"r²SCAN+rVV10": -0.34, "one-shot HSE06": -0.34, "methods_agree_on_the_sign": "yes"}}, "r²SCAN+rVV10_structure": {"about": "Coordinations are Hoppe's effective ones, with their weighted bond lengths. An anion's charge is Bader's, with its hydrogens'. A face's anions are those down to 1.2 Å under its outer layer of cations.", "space_group_within_0.05_A": "P1", "its_cut_leaves_two_like_faces": false, "the_crystal": {"coordination": 6.8, "bond_A": 2.148, "bader_charge_e": 2.68, "anions": ["4 O on 3 cations at 2.12 Å, -1.33 e", "4 O on 4 cations at 2.19 Å, -1.35 e"]}, "layers_of_cations_from_the_top": {"coordination": [5.7, 6.9, 6.8, 6.8, 6.7, 6.8, 6.7, 5.2], "bond_A": [2.105, 2.153, 2.148, 2.149, 2.15, 2.16, 2.175, 2.085], "bader_charge_e": [2.65, 2.69, 2.68, 2.68, 2.68, 2.68, 2.66, 2.62]}, "spacings_between_them_A": [1.749, 1.869, 1.811, 1.825, 1.837, 1.846, 1.662], "their_changes_from_the_crystal's_percent": [-4.5, 2.1, -1.0, -0.3, 0.4, 0.9, -9.2], "each_face's_anions_and_any_foreign_ones_inside": {"top": ["3 O on 3 cations at 2.13 Å, -1.32 e", "1 OH on 1 cation at 2.03 Å, -0.68 e", "2 OH on 2 cations at 2.20 Å, -0.70 e"], "bottom": ["1 O on 2 cations at 2.03 Å, -1.28 e", "3 O on 3 cations at 2.18 Å, -1.33 e", "1 OH on 2 cations at 2.23 Å, -0.71 e"]}, "cell_A": [[5.062, 0.0, 0.0], [0.0, 7.325, 0.0], [0.0, 0.0, 30.4]], "fractional_positions": {"H": "0.9517 0.2518 0.7697; 0.0881 0.9496 0.7231; 0.0529 0.5185 0.7161; 0.7986 0.2042 0.2303", "O": "0.8631 0.3295 0.7489; 0.8978 0.9567 0.7206; 0.0611 0.6009 0.6908; 0.5537 0.4839 0.6878; 0.4612 0.9932 0.6872; 0.0496 0.2266 0.6573; 0.9136 0.8449 0.6295; 0.4322 0.7348 0.6292; 0.5142 0.2466 0.6260; 0.9189 0.4885 0.5974; 0.5316 0.9876 0.5708; 0.0597 0.1092 0.5688; 0.4518 0.5048 0.5670; 0.0609 0.7471 0.5369; 0.4493 0.2462 0.5107; 0.9148 0.3729 0.5084; 0.5264 0.7621 0.5069; 0.9095 0.0090 0.4791; 0.5317 0.5025 0.4502; 0.0684 0.6368 0.4491; 0.4470 0.0234 0.4462; 0.0791 0.2675 0.4202; 0.9065 0.9103 0.3914; 0.4514 0.7691 0.3909; 0.5397 0.2767 0.3831; 0.9047 0.5372 0.3639; 0.0698 0.1929 0.3324; 0.4375 0.5521 0.3281; 0.5349 0.0243 0.3236; 0.0913 0.8333 0.3109; 0.8551 0.5357 0.2775; 0.3918 0.3163 0.2644; 0.8618 0.1442 0.2564; 0.3461 0.8190 0.2400", "Zr": "0.7198 0.2192 0.6925; 0.7036 0.7510 0.6818; 0.2608 0.4706 0.6342; 0.2589 0.0048 0.6251; 0.7222 0.7269 0.5716; 0.7223 0.2620 0.5647; 0.2565 0.9889 0.5123; 0.2559 0.5184 0.5050; 0.7251 0.2444 0.4512; 0.7228 0.7802 0.4460; 0.2613 0.5013 0.3936; 0.2617 0.0423 0.3827; 0.7417 0.7649 0.3374; 0.7162 0.3127 0.3174; 0.2429 0.0511 0.2738; 0.2334 0.5916 0.2717"}}, "notes_on_the_results": {"doubts": ["The bare film that its change counts from is only metastable, 0.24 J/m² over one that has left the phase, in r²SCAN+rVV10."]}, "run_times": ["a crystal's r²SCAN+rVV10 relaxation in VASP, with steps from PET-MAD, 2 runs (12 atoms): 274 to 1,361 s each on 16 vCPUs (AMD EPYC).", "a search of the faces with the learned potential PET-MAD, 5 runs (48 to 54 atoms): 233 to 697 s each on 16 vCPUs (AMD EPYC, Intel Xeon).", "a film's r²SCAN+rVV10 relaxation in VASP, with steps from PET-MAD, 12 runs (48 to 54 atoms): 327 to 2,246 s each on 16 vCPUs (AMD EPYC, Intel Xeon).", "relaxations with the learned potential PET-MAD, 5 runs (48 to 54 atoms): 41 to 98 s each on 8 vCPUs (AMD EPYC, Intel Xeon).", "a film's single points in VASP, in r²SCAN+rVV10, r²SCAN, PBEsol and the LDA, with Bader's charges by critic2, 2 runs (48 to 54 atoms): 730 to 1,012 s each on 16 vCPUs (AMD EPYC, Intel Xeon).", "a film's one-shot HSE06 single point in VASP, after one in r²SCAN+rVV10, 2 runs (48 to 54 atoms): 880 to 1,075 s each on 16 vCPUs (AMD EPYC).", "a crystal's single points in VASP, in r²SCAN+rVV10, r²SCAN, PBEsol and the LDA, with Bader's charges by critic2 (12 atoms): 180 s on 8 vCPUs (AMD EPYC).", "a crystal's one-shot HSE06 single point in VASP, after one in r²SCAN+rVV10, 3 runs (12 atoms): 143 to 197 s each on 8 vCPUs (AMD EPYC, Intel Xeon).", "a crystal's single points in VASP, in r²SCAN+rVV10, r²SCAN, PBEsol and the LDA, with Bader's charges by critic2, 2 runs (12 atoms): 179 to 240 s each on 16 vCPUs (AMD EPYC).", "a film's HSE06 single point in VASP, after one in r²SCAN+rVV10 (48 atoms): 4,817 s on 32 vCPUs (Intel Xeon).", "a crystal's HSE06 single point in VASP, after one in r²SCAN+rVV10 (12 atoms): 1,358 s on 32 vCPUs (AMD EPYC).", "a molecule's r²SCAN+rVV10 relaxation in VASP, and its single points in the other functionals (3 atoms): 457 s on 16 vCPUs (AMD EPYC)."]}